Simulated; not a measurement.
{"formula": "Mn2ScZrS6", "space_group": "R3", "property": "band gap", "method": {"name": "HSE06, without phonons or spin–orbit coupling", "program": "dft", "known_error": "In our tests HSE06 and r²SCAN disagreed on which magnets are half-metals, as on Co₂MnSi and Co₂FeSi, and we have no test of one spin's gap against measurement."}, "notes": ["HSE06 exaggerates a metal's splitting of the spins, and can make a half-metal of one that really has no such gap, or no moments.", "The calculation keeps the crystal's symmetry, so it could miss a gap that needs orbitals or charges to order, or atoms to pair.", "The remaining notes are on the crystal's structure and ground state.", "Without a U, r²SCAN can turn an insulating sulfide or selenide with moments into a metal, as r²SCAN did GaV₄S₈ in our tests, though most such metals had no gap in HSE06 either.", "r²SCAN can give a metal moments that are too large, or that the real one lacks, and can choose the wrong order."], "caution": "The crystal's structure or ground state is in some doubt; see the notes after the results.", "values": {"band_gap_eV": 0.0, "gap_of_one_spin_eV": 2.48}, "structure": {"cell": {"a": 6.334, "c": 17.401}, "sites": [["Mn", "3a", 0, 0, 0], ["Mn", "3a", 0, 0, 0.4997], ["Sc", "3a", 0, 0, 0.1899], ["Zr", "3a", 0, 0, 0.689], ["S", "9b", 0.0149, 0.3626, 0.2592], ["S", "9b", 0.0088, 0.6919, 0.093]], "relaxed_in": "r²SCAN", "starting_structure": "a calculated one from the Alexandria database"}, "ground_state": {"method": "r²SCAN", "program": "dft", "energy_above_hull_meV_per_atom": 90, "band_gap_eV": 0.0, "magnetic_order": "ferromagnetic"}, "notes_on_the_results": {"notes": ["It is a half-metal in HSE06: the minority spin has a gap of 2.48 eV, with the Fermi level about 0.8 eV above the gap's lower edge.", "In r²SCAN it is a half-metal too.", "The remaining notes are on the crystal's structure and ground state.", "The Mn ions lie on a symmetry axis and, by a rough count from the net moment, may have their d level partly filled, and no run started from a Jahn–Teller distortion that alternates from ion to ion. So r²SCAN could have missed a gap that needs such a distortion, or an order of the orbitals or charges."]}, "run_times": {"this_property": ["HSE06 single point with band energies, 2 runs (10 atoms, 98 k-points, bands at 3 k-points, spin-polarised): 67 to 70 s each on 16 vCPUs (AMD EPYC).", "PBEsol+U single point, 2 runs (10 atoms, 16 k-points, spin-polarised): 5 to 7 s each on 4 vCPUs (AMD EPYC).", "PBEsol+U search for the lowest filling of the orbitals (10 atoms, 16 k-points, spin-polarised, light settings): 7 s on 4 vCPUs (AMD EPYC).", "Together these used 38 vCPU-minutes."]}}